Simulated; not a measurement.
{"formula": "TiS", "space_group": "P-6m2", "property": "dilute substitutional solute", "of": {"solute": "Si"}, "method": {"name": "r²SCAN supercell, relaxed in a fixed cell and corrected for its strain", "program": "dft", "known_error": "In pure non-magnetic metals, plain r²SCAN missed 22 measured heats of solution by 0.13 eV on average and up to 0.5, 32 changes of volume by 0.6 Å³ and up to 3.8, with transition metals' the worst, and 18 bindings with a vacancy by 0.07 eV and up to 0.2, and all three heats at saturation were 0.3 to 0.7 eV too high; no compound was checked."}, "notes": ["One atom of Si took the place of one of S or Ti in a supercell of 54 atoms that repeats every 9.6 Å, and the atoms were relaxed in the fixed cell. Each of two unlike sites was calculated."], "structure": {"cell": {"a": 3.266, "c": 3.212}, "sites": [["Ti", "1a", 0, 0, 0], ["S", "1d", "1/3", "2/3", 0.5]], "relaxed_in": "r²SCAN", "starting_structure": "a calculated one from the Materials Project"}, "values": {"replaces": "S", "heat_of_solution_from_its_element_eV": 0.29, "chemical_potential_of_the_replaced_atom_for_that_heat_from_its_element_eV": -2.97, "heat_of_solution_at_saturation_eV": 1.56, "change_of_volume_Å3_per_solute_atom": 4.4, "strongest_binding_with_a_neighbouring_vacancy_that_is_not_rare_at_that_chemical_potential_eV": 0.1, "that_vacancy_is_of": "S"}, "ground_state": {"method": "r²SCAN", "program": "dft", "energy_above_hull_meV_per_atom": 0, "magnetic_order": "none"}, "notes_on_the_results": {"notes": ["Its heat of solution on S is 0.29 eV, counted from Si (space group Fd-3m). That is for the growth of the host that favours the solute most, with a chemical potential, counted from the element at 0 K, of −2.97 eV for S, in equilibrium with solid Ti₂S from the Materials Project. The heat would be 3.23 eV on Ti, in the growth that favours each. So those differences needn't be site preferences. The Si prefers the site of S to that of Ti by 4.17 eV where the host is grown poorest in S, and the site of S to that of Ti by 1.70 eV where it is poorest in Ti. At saturation the heat on S is 1.56 eV, with chemical potentials, counted from the elements at 0 K, of −0.05 eV for Si and −1.76 eV for S, in equilibrium with solid TiSi from the Materials Project. The higher the heat at saturation, the less dissolves.", "With the Si on S, relaxing moves the nearest atoms: 6 Ti by 0.02 Å outwards. The Si stays on the site, and as nearest neighbours has 6 Ti at 2.50 Å. By the cell's stress and the host's bulk modulus, each atom of Si would swell the crystal by 4.4 Å³, or 30% of a mean atom's volume. This state has no moments, and no run started with one on the solute.", "On Ti the Si would change the volume by +3.4 Å³, and has 6 S at 2.53 Å.", "Its binding energy with a vacancy of S at 3.21 Å is 0.10 eV, so they attract. There the Si, which is on S, moves 0.06 Å towards the empty site. With other neighbours it is 0.06 eV for S at 3.27 Å and −0.32 eV for Ti at 2.48 Å. Each is counted from the solute and the vacancy in cells of their own, with every cell corrected for its strain. A lone vacancy takes 1.77 eV on S and 2.45 eV on Ti, in the growth for which the heat of solution is given. A kind that takes over 0.3 eV more than the cheapest is rare, and its binding doesn't count.", "No site between the atoms was calculated. Each cell was relaxed again after the Si, or a lone vacancy's neighbour, had been pushed 0.3 Å off its place, so that no symmetry could hold it. That gained no more than 0.02 eV. A lower form may still have been missed. Zero-point motion and the entropy of vibrations are left out."]}, "run_times": {"this_property": ["Choice of a supercell: 3 s on 16 vCPUs (AMD EPYC).", "r²SCAN single point, 3 runs (2 atoms, 18×18×18 k-mesh): 9 to 10 s each on 4 vCPUs (AMD EPYC), summing to 28 s.", "r²SCAN single point, 14 runs: from 29 s (54 atoms, 3×3×3 k-mesh, spin-polarised) to 7.5 min (53 atoms, 6×6×6 k-mesh, spin-polarised) on 16 vCPUs (AMD EPYC), summing to 21 min.", "r²SCAN relaxation in a fixed cell, 23 runs (3×3×3 k-mesh): from 18 s (54 atoms, 4 steps) to 2.5 min (53 atoms, spin-polarised, 5 steps) on 16 vCPUs (AMD EPYC), summing to 17 min.", "Together these used 10 vCPU-hours.", "Its runs, timed or not, include those on the perfect crystal, but not any shared ones behind its elements' energies and its competing phases."]}}